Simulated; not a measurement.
{"formula": "La5Ag4", "space_group": "C2/m", "property": "relaxed structure and formation energy", "method": {"name": "r²SCAN", "program": "dft", "known_error": "On alloys and other crystals with few anions or none in our tests, it missed measured formation enthalpies by 0.05 eV per atom and volumes by 1.5% on average. Its competing phases and elements may have used any of our builds. Put on one zero, their energies agreed within 0.13 meV per atom in nine of ten, but about one magnetic run in fifty ended in another state."}, "notes": ["A learned potential took the relaxation's first steps, and DFT finished it. No distortion of lower symmetry was looked for, except any that an order of spins or orbitals brings, so the crystal may be unstable against one.", "The hull is built from a list of measured and predicted phases of these elements, in the same method. Most of those were relaxed by a learned potential and then loosely by DFT, which in a few left the potential's cell as it was.", "In our tests the cohesive energies of 22 transition metals missed by 0.4 eV per atom on average, and a compound carries its elements' errors in proportion.", "The states at the Fermi level are averaged over about 0.1 eV.", "A label such as La1 counts that element's sites, in the structure's order.", "The formation energy is relative to double hcp La and fcc Ag.", "Our list of phases has no other structure of this formula, so none was compared.", "r²SCAN can give a metal moments that are too large, or that the real one lacks, and can choose the wrong order."], "values": {"formation_energy_eV_per_atom": -0.199, "energy_above_hull_meV_per_atom": 41, "cohesive_energy_eV_per_atom": 3.66, "band_gap_eV": 0.0, "states_at_fermi_level_per_eV_per_atom": 0.96, "unenhanced_sommerfeld_coefficient_mJ_per_K2_per_mol_of_atoms": 2.27, "density_g_per_cm3": 6.85, "volume_Å3_per_atom": 30.31, "magnetic_order": "antiferromagnetic", "kind_of_order_is_decided_in_this_method": true, "net_moment_μB_per_formula_unit": 0.0, "dimensions_of_bonding": 3, "is_polar": false, "nearest_neighbours_Å": {"Ag–Ag": 2.87, "La–Ag": 3.05}, "neighbours": {"La1": "4 Ag at 3.05 Å and 4 La at 3.76 Å", "La2": "7 Ag at 3.22 to 3.42 Å and 6 La (2 at 4.00, 2 at 4.08 and 2 at 4.11 Å)", "La3": "6 Ag (4 at 3.22 to 3.27, 1 at 3.67 and 1 at 4.11 Å) and 7 La at 3.76 to 4.11 Å", "Ag1": "2 Ag at 2.87 and 2.92 Å (105° apart) and 7 La at 3.23 to 3.42 Å", "Ag2": "1 Ag at 2.87 Å and 8 La (6 at 3.05 to 3.22, 1 at 3.67 and 1 at 4.11 Å) [2 more Ag at 4.08 Å]"}, "lowest_mixture_of_other_formulas": [{"formula": "LaAg", "space_group": "Pnma", "share_of_atoms": 0.667, "formation_energy_eV_per_atom": -0.268, "structure_is_by_analogy": true}, {"formula": "La2Ag", "space_group": "Pnma", "share_of_atoms": 0.333, "formation_energy_eV_per_atom": -0.181, "structure_is_by_analogy": true}], "energy_above_that_mixture_meV_per_atom": 41}, "structure": {"cell": {"a": 12.301, "b": 4.077, "c": 11.532, "beta": 109.39}, "sites": [["La", "2a", 0, 0, 0], ["La", "4i", 0.1147, 0, 0.3914], ["La", "4i", 0.239, 0, 0.829], ["Ag", "4i", 0.3939, 0, 0.3943], ["Ag", "4i", 0.4667, 0, 0.1824]], "relaxed_in": "r²SCAN", "before_relaxation": {"source": "a calculated one from the Alexandria database", "space_group": "C2/m", "cell": {"a": 11.999, "b": 4.083, "c": 11.758, "beta": 109.25}, "sites": [["La", "2a", 0, 0, 0], ["La", "4i", 0.1088, 0, 0.3892], ["La", "4i", 0.2438, 0, 0.8339], ["Ag", "4i", 0.3884, 0, 0.3932], ["Ag", "4i", 0.4634, 0, 0.1796]]}}, "run_times": {"relaxation_and_ground_state": ["The learned potential PET-MAD, first guess at the structure, which DFT may not use (9 atoms): 10 s on 4 vCPUs (AMD EPYC).", "r²SCAN single point, 2 runs (9 atoms): 17 s (135 k-points, light settings) and 44 s (36 k-points, spin-polarised) on 4 vCPUs (AMD EPYC).", "r²SCAN single point, 17 runs (spin-polarised): from 13 s (9 atoms, 135 k-points, light settings) to 1.9 min (18 atoms, 192 k-points) on 16 vCPUs (AMD EPYC), summing to 14 min.", "r²SCAN relaxation, 3 runs (spin-polarised): from 52 s (9 atoms, 180 k-points, 7 steps) to 1.7 min (18 atoms, 90 k-points, 5 steps) on 16 vCPUs (AMD EPYC), summing to 3.7 min.", "r²SCAN single point with band energies (18 atoms, 192 k-points, bands at 155 k-points, spin-polarised): 3.1 min on 16 vCPUs (AMD EPYC).", "Together these used 5.6 vCPU-hours."]}}